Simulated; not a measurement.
{"formula": "Ba2HfIrO6", "space_group": "Fm-3m", "property": "magnetic ground state among collinear orders", "method": {"name": "r²SCAN", "program": "The DFT code, and the DFT code for spin–orbit coupling, in r²SCAN's locally collinear form", "known_error": "On oxides and halides that come out as metals without a U in our tests, it told rightly whether a magnet has a net moment or is an antiferromagnet in 25 of 44, and gave moments to 32 of 38 that have no magnetic order. Its competing phases and elements may have used one too. Put on one zero, their energies agreed within 0.13 meV per atom in nine of ten, but about one magnetic run in fifty ended in another state."}, "notes": ["The moments are spins alone, and a site's is that within a sphere whose radius is about 0.4 of its atom's shortest bond. That holds only a third to three quarters of a 4d or 5d ion's spin.", "The values with spin–orbit coupling rest on a further run, with no atom moved and the spins started along c. All the others leave it out.", "Without a U, r²SCAN can turn an insulating oxide or halide with moments into a metal.", "The magnetic orders were compared without spin–orbit coupling, which is strong on Ir, and can change which is lowest.", "r²SCAN can give a metal moments that are too large, or that the real one lacks, and can choose the wrong order."], "caution": "Some of these results are doubtful; see the notes after them.", "values": {"magnetic_order": "ferromagnetic", "kind_of_order_is_decided_in_this_method": true, "net_moment_μB_per_formula_unit": 1.0, "magnetisation_T": 0.085, "site_moments_μB": {"Ir": 0.45, "O": 0.07}, "spin_polarisation_at_fermi_level_percent": -100, "whole_band_gap_of_the_insulating_spin_eV": 2.71, "with_spin_orbit": {"sizes_of_spin_moments_μB": {"Ir": 0.07}, "net_spin_moment_μB_per_formula_unit": 0.15}, "without_it_on_the_same_k_points": {"sizes_of_spin_moments_μB": {"Ir": 0.45}, "net_spin_moment_μB_per_formula_unit": 1.0}, "list_of_orders": [{"order": "parallel spins", "energy_meV_per_magnetic_atom": 0}, {"order": "spins opposed in 1/4 of the Ir–Ir pairs at 5.78 Å", "energy_meV_per_magnetic_atom": 18.1}, {"order": "spins opposed in half of the Ir–Ir pairs at 5.78 Å (0.3 μB on Ir)", "energy_meV_per_magnetic_atom": 33}, {"order": "spins opposed in 2/3 of the Ir–Ir pairs at 5.78 Å (0.2 μB on Ir)", "energy_meV_per_magnetic_atom": 42}]}, "structure": {"cell": {"a": 8.179}, "sites": [["Ba", "8c", 0.25, 0.25, 0.25], ["Hf", "4a", 0, 0, 0], ["Ir", "4b", 0.5, 0.5, 0.5], ["O", "24e", 0.2533, 0, 0]], "relaxed_in": "r²SCAN", "starting_structure": "a calculated one from the Alexandria database"}, "ground_state": {"method": "r²SCAN", "program": "The DFT code, and the DFT code for spin–orbit coupling, in r²SCAN's locally collinear form", "energy_above_hull_meV_per_atom": 11}, "notes_on_the_results": {"notes": ["By their coarse meshes of k-points, the list's energies can be several meV off.", "The polarisation is averaged over about 0.1 eV, and is negative since it favours the minority spin.", "This is the lowest state found from 15 collinear starts. The list's distances and energies, per Ir, are from rougher runs with fewer k-points, on the structure relaxed from parallel spins. With the two compared states relaxed and with the full k-points, the best other state of short period (spins opposed in half of the pairs at 5.78 Å) lies 28 meV per Ir higher. An order that turns over less often, as with two layers up and two down, or unevenly, as with one spin in four, lies closer to parallel spins, at +17.1 meV per Ir with the full k-points, but isn't counted as the best other state. The list leaves out the state without moments, which lies at +51.", "The Ir ions lie on a symmetry axis and, by a rough count from the net moment, may have their d level partly filled. Uniform strains that split it led to no clearly lower state, but no run started from a Jahn–Teller distortion that alternates from ion to ion. So r²SCAN could have missed a gap that needs such a distortion, or an order of the orbitals or charges.", "It is a half-metal, with its gap in the majority spin.", "Spin–orbit coupling takes the ground state's density of states at the Fermi level from 0.36 to 0.21 per eV per atom.", "The run with the coupling was started afresh, and also from larger moments. The starts ended within 0.1 meV per atom of each other, and the first is given.", "With spin–orbit coupling, Ir's spin density can point many ways within each atom, and r²SCAN has no unique form for that. The run with it takes the locally collinear form, which follows the spin's direction at each point. The gap and Ir's spin can depend strongly on that choice, and on the code. The projected form, which is the DFT code's default and takes only the spin along one axis, tends to give narrower gaps, and the multicollinear form wider ones. None is known to be the most accurate.", "The integral of the spin density's size, whatever its direction, is 0.80 μB per formula unit with the coupling and 1.11 without it."]}}